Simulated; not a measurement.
{"formula": "CrF5", "space_group": "P2_12_12_1", "property": "electric field gradients and quadrupole couplings", "method": {"name": "r²SCAN+U+rVV10 (U = 1 eV on Cr)", "program": "dft", "known_error": "In our tests on 74 crystals, none a known magnet or with a U, 83 quadrupole couplings lay typically 10% from the measured ones, but small ones can be far off, and in four salts with nearly degenerate d orbitals Fe's Mössbauer splittings were mostly 1.6 to 3 times too large."}, "notes": ["The gradients are for atoms at rest. Vzz is the tensor's principal value of largest size. A coupling is the size of eQVzz/h, for the isotope's tabulated quadrupole moment Q (Stone, IAEA, INDC(NDS)-0833, 2021). A site's number counts its element's sites in the structure's order.", "The gradients are those of the magnetic state, whose order, uneven filling of the orbitals or slight distortion can give a site a gradient or an asymmetry that the structure's symmetry forbids. Where it makes a site's atoms differ, the largest is given. An NQR line leaves out the hyperfine field of that order, which would split it.", "The remaining notes are on the crystal's structure and ground state.", "In our tests on five chlorides and bromides, the gap in r²SCAN with a U was up to 1.5 eV too narrow. We have tested no fluoride, whose gap may be several eV too narrow.", "r²SCAN+U+rVV10 can choose the wrong magnetic order, or give one to a crystal that really has none."], "caution": "Some of these results are doubtful; see the notes after them.", "structure": {"cell": {"a": 5.052, "b": 5.097, "c": 12.605}, "sites": [["Cr", "4a", 0.2071, 0.1402, 0.4021], ["F", "4a", 0.0208, 0.347, 0.5095], ["F", "4a", 0.0725, 0.631, 0.1744], ["F", "4a", 0.1155, 0.0365, 0.8119], ["F", "4a", 0.1235, 0.8845, 0.4817], ["F", "4a", 0.1943, 0.558, 0.862]], "relaxed_in": "r²SCAN+U+rVV10 (U = 1 eV on Cr)", "starting_structure": "a guess, made by putting other elements into another crystal's structure, and relaxing or resizing it with learned potentials"}, "values": {"sites": {"Cr": {"Vzz_1e21_V_per_m2": 4.43, "asymmetry": 0.42, "Vzz_axis": "towards a neighbouring F", "isotope": "53Cr", "quadrupole_coupling_size_MHz": 16.1, "highest_NQR_line_MHz": 8.26}, "F1": {"Vzz_1e21_V_per_m2": 14.7, "asymmetry": 0.27}, "F2": {"Vzz_1e21_V_per_m2": 11.4, "asymmetry": 0.97}, "F3": {"Vzz_1e21_V_per_m2": -11.8, "asymmetry": 0.97}, "F4": {"Vzz_1e21_V_per_m2": 9.1, "asymmetry": 0.29}, "F5": {"Vzz_1e21_V_per_m2": 9.11, "asymmetry": 0.27}}}, "ground_state": {"method": "r²SCAN+U+rVV10", "program": "dft", "energy_above_hull_meV_per_atom": 9, "magnetic_order": "antiferromagnetic"}, "notes_on_the_results": {"notes": ["By Löwdin's projections, Cr's d orbitals hold 3.93 electrons, and dxy + dx²−y² − (dxz + dyz)/2 − dz² is +0.44, with z along the axis of Vzz. These counts move charge from anions to cations, so they compare only between sites with like neighbours, and to about 0.03 electron. A positive imbalance makes Vzz more positive, but uneven p orbitals, which aren't counted, often outweigh it.", "Where the asymmetry is near 1, Vzz's sign and axis say little.", "The remaining notes are on the crystal's structure and ground state.", "The crystal lies 9 meV per atom above another structure of this formula, one from the Materials Project in space group Pbcm.", "The electrons with a U may settle in several states, and this is the lowest that a search found in this cell."]}, "run_times": {"this_property": ["r²SCAN+U+rVV10 single point with electric field gradients (24 atoms, 144 k-points, spin-polarised): 71 s on 16 vCPUs (AMD EPYC).", "r²SCAN+U+rVV10 single point (24 atoms, 144 k-points, spin-polarised): 98 s on 16 vCPUs (AMD EPYC).", "Together these used 45 vCPU-minutes."]}}